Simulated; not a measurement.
{"formula": "Rb3Pu3SnTe8", "space_group": "R-3m", "property": "magnetic ground state among collinear orders", "method": {"name": "r²SCAN+rVV10", "program": "dft", "known_error": "On compounds of Ce, Yb and the actinides in our tests, it told rightly whether a magnet has a net moment or is an antiferromagnet in 29 of 41, and gave moments to 30 of 43 that have no magnetic order."}, "notes": ["The moments are spins alone, and a site's is that within a sphere whose radius is about 0.4 of its atom's shortest bond.", "A label such as Te1 counts that element's sites, in the structure's order.", "The values with spin–orbit coupling rest on a further run, with no atom moved and the spins started along c. All the others leave it out. A small change in an actinide's spin doesn't show that the coupling matters little.", "The polarisation is averaged over about 0.1 eV.", "A partly filled 5f shell has several states in r²SCAN, and a calculation can end in one that is up to 0.1 eV per atom above the lowest, with another gap and another ranking of the magnetic orders. In our tests, r²SCAN's volumes for metals with moments on plutonium ran from 6% too small to 10% too large.", "The moments on plutonium are the spins alone, without the orbital moment, which opposes the spin and is usually as large or larger. The real moments on plutonium, and their order, may be quite different, and in many such metals they vanish. With five 5f electrons plutonium's real moment is about 1 μB at most, and with six it is zero, so a larger spin here doesn't mean a larger real moment.", "r²SCAN+rVV10 can give a metal moments that are too large, or that the real one lacks, and can choose the wrong order."], "caution": "Some of these results are doubtful; see the notes after them.", "values": {"magnetic_order": "ferromagnetic", "kind_of_order_is_decided_in_this_method": false, "net_moment_μB_per_formula_unit": 14.38, "magnetisation_T": 0.28, "site_moments_μB": {"Pu": 4.87, "Te1": -0.11, "Te2": -0.08}, "spin_polarisation_at_fermi_level_percent": 83, "with_spin_orbit": {"sizes_of_spin_moments_μB": {"Pu": 4.67}, "net_spin_moment_μB_per_formula_unit": 14.01}, "without_it_on_the_same_k_points": {"sizes_of_spin_moments_μB": {"Pu": 4.87}, "net_spin_moment_μB_per_formula_unit": 14.44}, "list_of_orders": [{"order": "spins opposed in none of the Pu–Pu pairs at 4.51 Å and all at 8.91 Å", "energy_meV_per_magnetic_atom": -0.8}, {"order": "parallel spins", "energy_meV_per_magnetic_atom": 0}, {"order": "spins opposed in 1/3 of the Pu–Pu pairs at 4.51 Å and 2/3 at 8.91 Å", "energy_meV_per_magnetic_atom": 6.5}, {"order": "spins opposed in 1/3 of the Pu–Pu pairs at 4.51 Å and 5/6 at 8.91 Å", "energy_meV_per_magnetic_atom": 6.7}]}, "structure": {"cell": {"a": 9.014, "c": 25.573}, "sites": [["Rb", "9d", 0.5, 0, 0.5], ["Pu", "9e", 0.5, 0, 0], ["Sn", "3a", 0, 0, 0], ["Te", "6c", 0, 0, 0.2651], ["Te", "18h", 0.1705, 0.8295, 0.6013]], "relaxed_in": "r²SCAN+rVV10", "starting_structure": "a calculated one from the Alexandria database"}, "ground_state": {"method": "r²SCAN+rVV10", "program": "dft", "energy_above_hull_meV_per_atom": 55}, "notes_on_the_results": {"notes": ["By their coarse meshes of k-points, the list's energies can be several meV off.", "The magnetic order is undecided, since the lowest states are too close to rank with confidence. One of them has opposed spins and no net moment, and the values are for another.", "No state is clearly lower than this one, of those found from six collinear starts. The list's distances and energies, per Pu, are from rougher runs with fewer k-points, on the structure relaxed from parallel spins. With the two compared states relaxed and with the full k-points, the best other state lies 0.1 meV per Pu lower. That is so slight that parallel spins are shown by convention. The list leaves out further states, from +27 up.", "The majority spin has a gap of 0.05 eV, with the Fermi level within 0.05 eV of its upper edge. DFT can miss strong correlation in the 5f bands of plutonium, so the real states at the Fermi level may be quite different.", "Spin–orbit coupling takes the ground state's density of states at the Fermi level from 0.63 to 0.88 per eV per atom. So large a change may come from a sharp peak, and is then unreliable."]}}